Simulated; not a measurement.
{"formula": "Sr3Ga4Ge2", "space_group": "C2/m", "property": "plasma frequency and Fermi velocity", "method": {"name": "r²SCAN", "program": "The DFT code and BoltzTraP2 26.3.1", "known_error": "In our tests on 28 metals, its plasma frequencies missed the measured ones by 13% in the median and were mostly too high, most of all in the magnets Fe and FeSn, at 1.7 and 2.6 times the measured."}, "notes": ["BoltzTraP2 interpolated the bands from 264 irreducible k-points. The sums over the Fermi surface are at 300 K, without spin–orbit coupling. The plasma frequency is Drude's, unscreened. All electrons are taken to have one mean free path λ, which isn't calculated. Correlations that make electrons heavier are left out."], "values": {"plasma_frequency_eV": 2.88, "rms_fermi_velocity_1e5_m_per_s": 5.32, "resistivity_times_mean_free_path_1e-16_ohm_m2": 32.9, "lowest_plasma_frequency_eV": 2.62, "highest_plasma_frequency_eV": 3.31, "resistivity_times_mean_free_path_along_best_axis_1e-16_ohm_m2": 24.9, "resistivity_times_mean_free_path_along_worst_axis_1e-16_ohm_m2": 40.6}, "structure": {"cell": {"a": 12.048, "b": 4.283, "c": 8.779, "beta": 95.4}, "sites": [["Sr", "2a", 0, 0, 0], ["Sr", "4i", 0.3313, 0, 0.3343], ["Ga", "4i", 0.0461, 0, 0.3818], ["Ga", "4i", 0.2682, 0, 0.9414], ["Ge", "4i", 0.3842, 0, 0.7202]], "relaxed_in": "r²SCAN", "starting_structure": "a calculated one from the Alexandria database"}, "ground_state": {"method": "r²SCAN", "program": "dft", "energy_above_hull_meV_per_atom": 1, "magnetic_order": "none"}, "notes_on_the_results": {"notes": ["The plasma frequency is 3.31 eV along b, 2.68 at 12° from [10−1] and 2.62 at 6° from [101], with a root mean square of 2.88. On their own k-mesh, these sums have 0.28 states per eV and atom at the Fermi level.", "The resistivity times λ is 24.9 × 10⁻¹⁶ Ω m² along b, 38.0 at 19° from c and 40.6 at 19° from the normal to the bc plane, with a harmonic mean of 32.9."]}, "run_times": {"this_property": ["r²SCAN single point with band energies, 3 runs (9 atoms, 225 k-points): from 16 s (bands at 112 k-points) to 19 s (bands at 320 k-points) on 16 vCPUs (AMD EPYC), summing to 54 s.", "BoltzTraP2, band interpolation and Boltzmann transport, 2 runs (9 atoms, 6 bands): 3 s (112 irreducible k-points) and 4 s (264 irreducible k-points) on 4 vCPUs (AMD EPYC).", "Together these used 15 vCPU-minutes."]}}